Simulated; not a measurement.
{"formula": "Cs2LiAsO4", "space_group": "Cmc2_1", "property": "lattice thermal conductivity", "of": {"temperature_K": 300}, "method": {"name": "the phonons' Boltzmann equation with three-phonon, four-phonon and isotope scattering, and wave-like tunnelling between branches, on forces from r²SCAN", "program": "The DFT code, phono3py 4.13 and FourPhonon 1.3, with our own scripts for the force constants", "known_error": "In our test of r²SCAN near 300 K on 7 crystals with such strongly damped phonons, it was typically a factor of 1.4 from the measured value, and mostly too low."}, "notes": ["The conductivity is a mean over directions, for the perfect lattice as it is at 0 K, whether or not that survives to this temperature.", "The force constants were fitted to the forces in 86 randomly displaced supercells, with Born charges found by perturbation theory with r²SCAN.", "The strongest bonds set the cubic forces' share, which says little of a loosely held atom.", "The carriers' medians are weighted by the heat that each mode carries, and that of the free path needn't be the product of the other two. These medians follow whichever modes still carry the heat, so more scattering can raise them.", "The carriers' speed along a direction is only its part that way, and the figures that name no direction are of the mean.", "Branches are counted from the lowest at each wavevector.", "The phonons' mesh has 630 wavevectors, and a listed mode's share of the heat is that of all its equivalent wavevectors together. The modes nearest Γ also stand for the longer waves that the mesh misses, so their shares, and those of the lowest frequencies, depend on the mesh. The four-phonon rates are sampled at random, so the lifetime and share of a mode that is scattered mostly that way can be far off.", "Tunnelling between branches is in the conductivity, and is left out of the shares of the heat and of the medians.", "An element's sites are numbered in the order in which the structure lists them.", "Wavevectors q are in the reciprocal axes of the conventional cell. After ≡ comes the shortest equivalent one.", "The remaining notes are on the crystal's structure and ground state.", "The gap in r²SCAN is typically 20 to 30% too narrow, by our tests."], "caution": "Some of these results are doubtful; see the notes after them.", "structure": {"cell": {"a": 5.979, "b": 12.261, "c": 8.201}, "sites": [["Cs", "4a", 0, 0.0664, 0], ["Cs", "4a", 0, 0.3953, 0.1466], ["Li", "4a", 0, 0.2067, 0.4165], ["As", "4a", 0, 0.3017, 0.7023], ["O", "4a", 0, 0.1658, 0.6586], ["O", "4a", 0, 0.3619, 0.5152], ["O", "8b", 0.2321, 0.3383, 0.8073]], "relaxed_in": "r²SCAN", "starting_structure": "a measured one from the Crystallography Open Database"}, "values": {"conductivity_W_per_m_K": 1.0, "conductivity_by_axis_W_per_m_K": {"a": 1.4, "b": 0.66, "c": 0.93}, "isotopically_pure_conductivity_W_per_m_K": 1.0, "conductivity_in_100_nm_grains_W_per_m_K": 0.86, "conductivity_by_axis_within_one_100_nm_grain_W_per_m_K": {"a": 1.2, "b": 0.56, "c": 0.81}, "frequency_below_which_heat_is_carried_in_100_nm_grains_cm-1": {"50%": 35, "90%": 132}, "percent_of_heat_by_the_lowest_three_branches_in_100_nm_grains": 64, "lattice_thermal_diffusivity_mm2_per_s": 0.57, "isochoric_heat_capacity_MJ_per_m3_K": 1.76, "heat_carriers": {"median_free_path_nm": 11, "median_speed_km_per_s": 1.6, "median_lifetime_ps": 6.1, "percent_of_heat_capacity_that_carries_half_the_heat": 1.1}, "heat_carriers_along_the_best_direction": {"median_speed_km_per_s": 1.4, "median_lifetime_ps": 5.5, "percent_of_heat_capacity_that_carries_half_the_heat": 0.89}, "heat_carriers_along_the_worst_direction": {"median_speed_km_per_s": 1.2, "median_lifetime_ps": 7.8, "percent_of_heat_capacity_that_carries_half_the_heat": 0.42}, "frequency_below_which_heat_is_carried_cm-1": {"50%": 32, "90%": 119}, "percent_of_heat_by_frequency_cm-1": {"0 to 50": 72, "50 to 100": 16, "100 to 150": 6, "150 to 200": 1, "200 to 250": 0, "250 to 300": 0, "300 to 350": 1, "over 350": 4}, "percent_of_heat_by_branch": {"1": 26, "2": 23, "3": 21, "4": 3, "5": 2, "6": 1, "7 to 48": 25}, "modes_that_carry_the_most_heat": [{"branch": 3, "at": "q = (1/9, 1/5, 1/7)", "equivalent_wavevectors": 8, "frequency_cm-1": 32, "speed_km_per_s": 3.0, "lifetime_ps": 10, "percent_of_heat": 2.9}, {"branch": 3, "at": "q = (1/9, 0, 0)", "equivalent_wavevectors": 2, "frequency_cm-1": 26, "speed_km_per_s": 3.7, "lifetime_ps": 18, "percent_of_heat": 2.8}, {"branch": 3, "at": "q = (1/9, 1/5, 0)", "equivalent_wavevectors": 4, "frequency_cm-1": 29, "speed_km_per_s": 3.4, "lifetime_ps": 13, "percent_of_heat": 2.7}, {"branch": 3, "at": "q = (1/9, 0, 1/7)", "equivalent_wavevectors": 4, "frequency_cm-1": 30, "speed_km_per_s": 3.2, "lifetime_ps": 13, "percent_of_heat": 2.4}, {"branch": 3, "at": "q = (0, 1/5, 0)", "equivalent_wavevectors": 2, "frequency_cm-1": 17, "speed_km_per_s": 3.1, "lifetime_ps": 24, "percent_of_heat": 2.1}, {"branch": 2, "at": "q = (0, 0, 1/7)", "equivalent_wavevectors": 2, "frequency_cm-1": 9, "speed_km_per_s": 1.5, "lifetime_ps": 82, "percent_of_heat": 1.9}, {"branch": 3, "at": "q = (0, 1/5, 1/7)", "equivalent_wavevectors": 4, "frequency_cm-1": 25, "speed_km_per_s": 3.0, "lifetime_ps": 11, "percent_of_heat": 1.6}, {"branch": 1, "at": "q = (1/9, 0, 0)", "equivalent_wavevectors": 2, "frequency_cm-1": 10, "speed_km_per_s": 1.6, "lifetime_ps": 51, "percent_of_heat": 1.5}], "heat_capacity_weighted_anharmonic_linewidth_percent_of_frequency": 4.7, "cubic_forces_at_classical_thermal_displacements_percent_of_harmonic": 19, "four_phonon_percent_of_heat_carrying_phonons_scattering": 17, "tunnelling_percent_of_conductivity": 20}, "ground_state": {"method": "r²SCAN", "program": "dft", "energy_above_hull_meV_per_atom": 0, "magnetic_order": "none"}, "notes_on_the_results": {"notes": ["The conductivity would be 19% higher without four-phonon scattering, and 1% lower in the relaxation-time approximation.", "Our own correction for the longest sound waves, which phono3py's mesh samples poorly, gives 10% of the conductivity.", "The grains' walls are taken to scatter every phonon. The conductivity in grains includes 0.20 W/(m K) of tunnelling, which was calculated again with the walls' scattering added to the modes' widths. The values by axis within one grain include tunnelling.", "Tunnelling isn't calculated again for the mean values without four-phonon scattering and with one isotope of each element, but is held at 0.20 W/(m K).", "By the fitted force constants, the lowest optical mode at Γ is 45 cm⁻¹, moving the atoms mostly along b, with 90% of its kinetic energy on Cs (61% on Cs1 and 29% on Cs2); and the lowest mode of the waves that double the cell, at the zone-boundary point q = (1, 0, 0) ≡ (0, 1, 0), is 20 cm⁻¹, moving the atoms mostly along c, with 66% of its kinetic energy on Cs (36% on Cs2 and 31% on Cs1), 18% on As and 15% on O. Under 40 cm⁻¹ the fit can be off by tens of cm⁻¹, and can hide a weak instability. A mode can be low because its atoms are heavy, so these shares needn't show which atom is held most loosely.", "At 300 K its phonons are strongly damped. Heat then also shifts their frequencies, which is left out, and can change the value by a third or more.", "A separate calculation of its harmonic spectrum, by frozen waves, found no imaginary mode at its own wavevectors."]}, "run_times": {"this_property": ["Drawing of randomly displaced supercells: 2 s on 4 vCPUs (AMD EPYC).", "r²SCAN single point, 82 runs: from 7 s (80 atoms, 2 k-points) to 22 s (80 atoms, 2×2×2 k-mesh) on 16 vCPUs (AMD EPYC), summing to 14 min.", "r²SCAN single point, 8 runs: from 15 s to 21 s (both of those: 64 atoms, 2 k-points) on 4 vCPUs (AMD EPYC), summing to 2.6 min.", "r²SCAN DFPT permittivity and Born charges with their ground state (16 atoms, 45 k-points, further k-points of its own for the field's response): 14 s on 16 vCPUs (AMD EPYC).", "phono3py and FourPhonon, phonon Boltzmann transport with three-phonon scattering and randomly sampled four-phonon processes, after a fit of force constants to given forces (16 atoms, 630 three-phonon q-points): 4.8 min on 16 vCPUs (AMD EPYC).", "Together these used 5.2 vCPU-hours."]}}